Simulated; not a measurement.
{"formula": "Dy(IO3)3", "space_group": "P2_1/c", "property": "point defect", "of": {"defect": "Dy vacancy"}, "method": {"name": "r²SCAN supercell at one k-point, searched from several starting structures in PBEsol, corrected for its size, and set against HSE06's band edges", "program": "VASP 6.6.1, with our DFT code for the band edges and the permittivity, and pydefect 0.10.1 for the correction"}, "notes": ["Charges from +3 to −3 were calculated, in a supercell of 104 atoms whose images lie 11.1 Å apart. There, at one mean-value k-point, away from Γ, VASP relaxed 68 defect structures with PBEsol, and then, with r²SCAN, the best at each charge that the defect held. A relaxation stops, often at its first step in the second functional, once it is predicted to gain under 4 meV more in the first or 8 meV in the second, and that gain is counted. One that runs out of steps may have up to 50 meV left. The size correction (after Kumagai and Oba) uses a static permittivity of 8.3 to 9.8 by axis.", "Only the nearest neighbours are listed, so longer bonds may be left out.", "The remaining notes are on the crystal's structure and ground state.", "Dy is calculated as trivalent, with its 4f electrons held in the core, so their moment and levels are left out. Its PAW file is pslibrary's, regenerated with an added f projector that was set by agreement with VASP.", "The gap in r²SCAN is usually too narrow, but the 4f levels that are left out, above all Pr's and Tb's, can really lie inside a wide gap, and make the real one narrower still.", "The ground state's values with spin–orbit coupling are our DFT code's without it, plus the changes that VASP finds in r²SCAN, since our DFT code can't add it with our PAW files that hold 4f electrons in the core."], "caution": "Some of these results are doubtful; see the notes after them.", "structure": {"cell": {"a": 7.072, "b": 8.544, "c": 13.354, "beta": 99.3}, "sites": [["Dy", "4e", 0.17, 0.2426, 0.1452], ["I", "4e", 0.1641, 0.704, 0.1107], ["I", "4e", 0.2683, 0.025, 0.8894], ["I", "4e", 0.3298, 0.5448, 0.8558], ["O", "4e", 0.0206, 0.5268, 0.3893], ["O", "4e", 0.0313, 0.167, 0.4915], ["O", "4e", 0.1503, 0.6971, 0.8233], ["O", "4e", 0.1489, 0.5236, 0.1807], ["O", "4e", 0.2217, 0.2119, 0.8234], ["O", "4e", 0.3221, 0.0847, 0.0201], ["O", "4e", 0.3369, 0.0307, 0.2296], ["O", "4e", 0.3664, 0.6633, 0.0474], ["O", "4e", 0.4675, 0.1716, 0.6399]], "relaxed_in": "r²SCAN", "starting_structure": "a calculated one from the Materials Project"}, "values": {"stable_charges": null, "transition_levels": null, "formation_energy_with_fermi_level_at_valence_band_top_eV": null, "formation_energy_with_fermi_level_in_mid_gap_eV": null}, "ground_state": {"method": "r²SCAN", "program": "our DFT code", "energy_above_hull_meV_per_atom": 0, "magnetic_order_without_4f_moments": "none"}, "notes_on_the_results": {"notes": ["The band edges are HSE06's, by our DFT code, 4.9 eV apart. Aligned by the mean electrostatic potential, HSE06's valence-band top lies 0.59 eV below r²SCAN's, and its conduction-band bottom 0.37 eV above r²SCAN's, whose gap is 3.94 eV with the supercell's settings. These values leave out spin–orbit coupling, which narrows the ground state's gap by 0.05 eV. The 4f electrons of Dy are held in the core, so any band edge, level or trapping that they would bring is left out. Unless it is said below, a deep level stays put while those edges move, so its depth changes by that edge's shift.", "The defect's levels aren't settled, since at a charge of +3 and +1 the whole cell rearranged.", "The study goes on without counting those runs of the defect, so none of the numbers below is settled. As the Fermi level rises through the gap, the defect's charge goes from +3 to +1, then 0, then −1, then −2, then −3. (+3/+1) isn't settled: at a charge of +2, its electron might trap itself in so polar a crystal, and no distortion that would trap it was calculated. Whatever that state's energy, the charges +3 and +1 cross 0.58 eV above the valence-band top and 4.32 eV below the conduction-band bottom. The charge of +1 may not be stable at all, since the state at a charge of +2 may lie lower. (+1/0) lies 1.26 eV above the valence-band top and 3.65 eV below the conduction-band bottom. (0/−1) lies 1.82 eV above the valence-band top and 3.08 eV below the conduction-band bottom. (−1/−2) isn't settled: it comes out 1.88 eV above the valence-band top and 3.02 eV below the conduction-band bottom, but would move towards the trapped hole's level by as much as that one is too deep. The crossing (−1/−3) doesn't depend on that, and lies 2.06 eV above the valence-band top. (−2/−3) lies 2.23 eV above the valence-band top and 2.67 eV below the conduction-band bottom: its hole traps itself on a pair of O that were 2.83 Å apart. That comes from the closed shell's own orbital, counted from the band edge, which avoids the self-interaction that spreads such a carrier. This level moves with that edge, so HSE06's shift is no part of its depth.", "At a charge of −3, its 8 nearest O (at first 2.24 to 2.52 Å away) move by up to 0.7 Å outwards. At a charge of −1, one O atom nearby moves 2.6 Å, and then has 1 O at 1.42 Å, while one other O atom moves 1.8 Å. At a charge of 0, with one unpaired electron and 85% of the atoms' spin on two O, one O atom nearby moves 2.2 Å, and then has 1 O at 1.28 Å, while one other O atom moves 1.7 Å. At a charge of +1, one O atom nearby moves 1.7 Å, and then has 1 I at 1.79 Å, while 4 other O atoms move 0.9 to 1.7 Å, and 3 atoms have between them formed 2 O–O bonds of 1.42 Å. At a charge of +3, one O atom nearby moves 1.9 Å, and then has 1 O at 1.43 Å, while 2 other O atoms move 1.2 to 1.6 Å, and 5 atoms have between them formed 3 O–O bonds of 1.42 Å. At a charge of −2 the defect has the trapped hole. It is shared by two O, which close from 2.83 to 2.23 Å and hold 51% and 38% of its orbital.", "Formation energy, not settled: 3.63 eV with the Fermi level in mid-gap (2.63 eV at the valence-band top and −3.72 eV at the conduction-band bottom), with a chemical potential, counted from the element at 0 K, of −10.07 eV for Dy, in equilibrium with I₂ gas at 1000 K and 1 bar and solid DyO(IO₃) (structure by analogy). By these energies the crystal can't form from I₂ and O₂ at 1000 K and 1 bar (−1.06 eV for I and −1.10 eV for O), so the growth that needs the least of those gases is taken, whether or not it is the best. Where the energy is below zero, the defect would form until it had moved the Fermi level. The competing phases have Dy only as trivalent, so a real phase with another valence could raise the defect's least cost.", "At a charge of −2 the defect can capture an electron from the conduction-band bottom, which frees 2.67 eV. Its luminescence isn't settled, since its levels aren't, so these numbers are only for information. The atoms then move, by 9.0 amu^½ Å in mass-weighted distance, and give 1.71 eV to phonons, so the emission peaks at 0.96 eV. Of that relaxation, 0.33 eV is the correction for the cell's size, mostly for the ions' polarisation beyond it. The motion and its forces are only those within the cell. By the forces that set off that motion, the phonons' mean energy is 57 meV, and so the Huang–Rhys factor is 30. That makes the band 0.73 eV wide at half its height in the cold, and 0.82 eV at 300 K. The two states' parabolas cross 0.13 eV up, which is the classical barrier to capture without light. Any error in HSE06's gap passes into these energies.", "At a charge of +3, +2, +1 and −1 at least one starting structure didn't settle, or rearranged the whole cell, and is left out. At a charge of −1 or above, the vacancy's holes can bond the anions around it in many ways. So further starting structures brought those anions together, or moved one towards the empty site. The most promising new structures, if any, were also relaxed in r²SCAN, and count where it finds them clearly lower. A still lower one isn't ruled out.", "These further numbers aren't settled. Another state at a charge of +3 isn't counted, since the whole cell rearranged. A state at a charge of +2 isn't counted, since this method can't put a further, loosely held hole on the same footing as the trapped first one. If they are counted, then by r²SCAN's own states, at +3, +2, +1, 0, −1, −2 and −3, without the trapped one, (+3/+2) lies 0.55 eV above the valence-band top, and (+2/+1) lies 0.91 eV above the valence-band top.", "Another form of this crystal is 5 meV per atom lower, so this one may be unstable to a distortion that this supercell can't hold."], "on_the_method": {"known_error": "This sort of defect wasn't checked systematically, but donors' levels deeper than 0.1 eV were 0.4 eV from measured ones on average, and anion vacancies' 0.6 eV; formation energies were 0.5 eV off for Schottky and Frenkel pairs, nearly all in halides, and a like calculation of neutral oxygen vacancies was 0.8 eV off."}}, "run_times": {"this_property": ["Our DFT code, r²SCAN single point (52 atoms, 18 k-points): 11 s on 16 vCPUs (AMD EPYC).", "Our DFT code, HSE06 single point with band energies (52 atoms, 12 k-points, bands at 3 k-points): 6.0 min on 32 vCPUs (AMD EPYC).", "Our DFT code, r²SCAN single point with band energies (52 atoms, 24 k-points, bands at 4 k-points): 29 s on 16 vCPUs (AMD EPYC).", "Our DFT code, r²SCAN DFPT Γ-point phonons, permittivity and Born charges with their ground state (52 atoms, 18 k-points, 32-point k-mesh for the field's response in a reduced basis): 1.8 h on 16 vCPUs (AMD EPYC).", "pydefect, finite-size charge corrections, 78 runs: 2 to 7 s each on 4 vCPUs (AMD EPYC), summing to 3.3 min.", "Its runs, timed or not, include those on the perfect crystal, and any on an element, but not those behind its hull of competing phases."]}}